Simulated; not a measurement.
{"formula": "C11H11N3O", "space_group": "P-1", "property": "relaxed structure and formation energy", "method": {"name": "r²SCAN+rVV10", "program": "dft", "known_error": "On molecular and organic crystals with hydrogen in our tests, none with a Hubbard U, it put 14 formation energies 0.1 eV per atom below their measured enthalpies, and made volumes 5% too small, on average. Its competing phases and elements may have used any of our builds. Put on one zero, their energies agreed within 0.13 meV per atom in nine of ten, but about one magnetic run in fifty ended in another state."}, "notes": ["The hull is built from a list of measured and predicted phases of these elements, in the same method. Most of those were relaxed by a learned potential and then loosely by DFT, which in a few left the potential's cell as it was.", "The formation energy leaves out zero-point energy, which matters with so much hydrogen, and in our tests those of compounds rich in N–H bonds lay 0.06 to 0.19 eV per atom below their measured enthalpies.", "The cohesive energy is relative to free atoms, and not to free molecules.", "An organic compound can lie far above the hull and still keep, since its bonds change only over high barriers.", "The groups are judged by their atoms' distances, and leave out bonds to metals.", "A label such as C1 counts that element's sites, in the structure's order.", "The formation energy is relative to graphite, H₂ molecules, O₂ molecules and N₂ molecules.", "Our list of phases has no other structure of this formula, so none was compared.", "In a crystal of molecules, the gap in r²SCAN+rVV10 was typically 35 to 45% narrower than by G₀W₀ in our tests."], "structure": {"cell": {"a": 7.737, "b": 7.949, "c": 8.711, "alpha": 78.22, "beta": 74.02, "gamma": 68.42}, "sites": [["C", "2i", 0.0334, 0.25, 0.4222], ["C", "2i", 0.0481, 0.4106, 0.2984], ["C", "2i", 0.0851, 0.7097, 0.0761], ["C", "2i", 0.0903, 0.3189, 0.8722], ["C", "2i", 0.1083, 0.4677, 0.7597], ["C", "2i", 0.2239, 0.4384, 0.2425], ["C", "2i", 0.242, 0.5881, 0.1331], ["C", "2i", 0.2633, 0.1924, 0.9301], ["C", "2i", 0.2982, 0.7606, 0.4647], ["C", "2i", 0.3061, 0.8916, 0.6612], ["C", "2i", 0.4169, 0.8184, 0.5182], ["H", "2i", 0.0201, 0.2805, 0.5426], ["H", "2i", 0.1012, 0.8259, -0.0084], ["H", "2i", 0.1079, 0.0794, 0.1297], ["H", "2i", 0.1621, 0.1323, 0.3966], ["H", "2i", 0.2462, 0.4868, 0.7208], ["H", "2i", 0.3474, 0.3428, 0.2854], ["H", "2i", 0.3206, 0.6972, 0.3596], ["H", "2i", 0.3576, 0.9783, 0.094], ["H", "2i", 0.3445, 0.9524, 0.7414], ["H", "2i", 0.3782, 0.6111, 0.093], ["H", "2i", 0.439, 0.1896, 0.5412], ["O", "2i", 0.4238, 0.1984, 0.8566], ["N", "2i", 0.1295, 0.8012, 0.5719], ["N", "2i", 0.1312, 0.881, 0.6936], ["N", "2i", 0.2388, 0.0704, 0.0577]], "relaxed_in": "r²SCAN+rVV10", "before_relaxation": {"source": "a measured one from the Crystallography Open Database", "space_group": "P-1", "cell": {"a": 7.787, "b": 8.113, "c": 8.84, "alpha": 77.66, "beta": 74.46, "gamma": 68.4}, "sites": [["C", "2i", 0.0309, 0.2547, 0.4231], ["C", "2i", 0.0463, 0.413, 0.2994], ["C", "2i", 0.0843, 0.7074, 0.0787], ["C", "2i", 0.0905, 0.3191, 0.8703], ["C", "2i", 0.1094, 0.4653, 0.7587], ["C", "2i", 0.2212, 0.4387, 0.2449], ["C", "2i", 0.24, 0.5859, 0.1364], ["C", "2i", 0.2634, 0.1917, 0.928], ["C", "2i", 0.2964, 0.7629, 0.4674], ["C", "2i", 0.302, 0.8897, 0.6616], ["C", "2i", 0.4117, 0.8224, 0.5201], ["H", "2i", 0.0205, 0.2851, 0.5286], ["H", "2i", 0.097, 0.8082, 0.0048], ["H", "2i", 0.129, 0.0879, 0.1184], ["H", "2i", 0.1479, 0.1517, 0.401], ["H", "2i", 0.2291, 0.4818, 0.7222], ["H", "2i", 0.3283, 0.3549, 0.2824], ["H", "2i", 0.3278, 0.7084, 0.3742], ["H", "2i", 0.342, 0.994, 0.0875], ["H", "2i", 0.3447, 0.94, 0.7261], ["H", "2i", 0.3592, 0.6036, 0.1015], ["H", "2i", 0.4626, 0.1813, 0.5285], ["O", "2i", 0.4221, 0.1938, 0.8539], ["N", "2i", 0.1303, 0.7969, 0.5733], ["N", "2i", 0.1302, 0.8747, 0.6946], ["N", "2i", 0.2379, 0.0748, 0.057]]}}, "values": {"formation_energy_eV_per_atom": -0.103, "energy_above_hull_meV_per_atom": 191, "cohesive_energy_eV_per_atom": 5.02, "band_gap_eV": 3.73, "gap_is_direct": false, "least_direct_gap_eV": 3.82, "density_g_per_cm3": 1.4, "volume_Å3_per_atom": 9.15, "magnetic_order": "none", "covalent_groups_of_non_metals_per_formula_unit": {"C11H11N3O": 1}, "dimensions_of_bonding": 0, "is_polar": false, "nearest_neighbours_Å": {"H–N": 1.02, "C–H": 1.08, "C–O": 1.24, "C–N": 1.33, "N–N": 1.35, "C–C": 1.38}, "neighbours": {"C1": "2 H at 1.09 Å (107° apart), 1 N at 1.45 Å and 1 C at 1.51 Å (N–C–C 113°)", "C2 and C4": "3 C at 1.39 to 1.51 Å", "C3, C5, C6, C7 and C11": "1 H at 1.08 to 1.09 Å and 2 C at 1.38 to 1.40 Å (C–C–C 105 to 121°)", "C8": "1 O at 1.24 Å, 1 N at 1.34 Å and 1 C at 1.49 Å", "C9 and C10": "1 H at 1.08 Å, 1 N at 1.33 to 1.35 Å and 1 C at 1.38 to 1.40 Å (N–C–C 107 to 111°)", "H1, H2, H4, H5, H6, H7, H9, H10 and H11": "1 C at 1.08 to 1.09 Å", "H3": "1 N at 1.02 Å, facing 1 N at 2.02 Å (N–H···N 167°)", "H8": "1 N at 1.03 Å, facing 1 O at 1.85 Å (N–H···O 175°)", "O": "1 C at 1.24 Å", "N1": "1 N at 1.35 Å and 2 C at 1.35 and 1.45 Å", "N2": "1 C at 1.33 Å and 1 N at 1.35 Å (C–N–N 105°)", "N3": "2 H at 1.02 and 1.03 Å (119° apart) and 1 C at 1.34 Å"}, "lowest_mixture_of_other_formulas": [{"formula": "C", "share_of_atoms": 0.423}, {"formula": "NH3", "space_group": "P2_13", "share_of_atoms": 0.308, "formation_energy_eV_per_atom": -0.365, "structure_is_from": "the Materials Project"}, {"formula": "NH3·H2O", "space_group": "Pbca", "share_of_atoms": 0.269, "formation_energy_eV_per_atom": -0.675}], "energy_above_that_mixture_meV_per_atom": 191}, "measured": ["Measured at 100 K: a = 7.787 Å, b = 8.113 Å, c = 8.840 Å, α = 77.66°, β = 74.46° and γ = 68.40° (New Journal of Chemistry, 2007; COD 7052220). The relaxed volume is 4.1% smaller. In the measured cell, the relaxed fractional coordinates put every atom but H within 0.06 Å of its measured place, and every H within 0.21 Å. A measured place of H is often rough, above all where it was found with X-rays, which hardly see H and put it too near the atom that it is bonded to."], "notes_on_the_results": {"notes": ["DFT reaches this structure both by itself and after a learned potential has taken the relaxation's first steps. No distortion of lower symmetry was looked for, except any that an order of spins or orbitals brings, so the crystal may be unstable against one.", "The strongest bonds, judged by their lengths, form separate C₁₁H₁₁ON₃ groups, and the shortest contact between those is H–O at 1.85 Å. Between atoms other than H it is O–N at 2.87 Å.", "No moments survive from a start with parallel spins.", "The band gap is indirect, from a point near k = (0.02, −0.29, 0.05) to the zone-boundary point k = (0.5, 0.5, 0). The least direct gap lies at a point near k = (0.15, 0.26, −0.08). Here k is in the reciprocal axes of the conventional cell."]}, "run_times": {"relaxation_and_ground_state": ["The learned potential PET-MAD, first guess at the structure, which DFT may not use (52 atoms): 28 s on 4 vCPUs (Intel Xeon).", "r²SCAN+rVV10 single point, 2 runs (52 atoms, 3×3×3 k-mesh, spin-polarised): 13 to 14 s each on 16 vCPUs (Intel Xeon).", "r²SCAN+rVV10 relaxation, 4 runs (52 atoms): from 18 s (18 k-points, 9 steps) to 51 s (3×3×3 k-mesh, 15 steps) on 16 vCPUs (Intel Xeon), summing to 2.0 min.", "r²SCAN+rVV10 single point with band energies, 3 runs (52 atoms, 3×3×3 k-mesh): from 13 s (bands at 60 k-points) to 19 s (bands at 92 k-points) on 16 vCPUs (Intel Xeon), summing to 48 s.", "Together these used 54 vCPU-minutes."]}}